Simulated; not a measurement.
{"formula": "HfNi4Au", "space_group": "F-43m", "property": "Bader charges", "method": {"name": "r²SCAN, with Bader's analysis of the density", "program": "our DFT code", "known_error": "In our tests on over 100 crystals, our DFT code's and VASP's mean charges of an element differed by 0.01 e in the median, and by about 0.3 e at most, in perchlorates, where our DFT code's match a calculation with all the electrons."}, "notes": ["A Bader charge is not an oxidation state: in a salt it's usually smaller, and in an alloy it also counts how the atoms share the space.", "Our own script averages the atoms' charges, and gives any maximum of the density on a bond between two like atoms of a non-metal or metalloid to those atoms.", "Electrons between the atoms, as in an electride, count as an atom's unless the density has a maximum there.", "The values leave out spin–orbit coupling."], "caution": "The crystal's structure or ground state is in some doubt; see the notes after the results.", "values": {"mean_charges_e": {"Hf": 1.82, "Ni": -0.27, "Au": -0.74}, "mean_basin_volumes_Å3": {"Hf": 12.3, "Ni": 11.5, "Au": 18.6}}, "structure": {"cell": {"a": 6.752}, "sites": [["Hf", "4a", 0, 0, 0], ["Ni", "16e", 0.6245, 0.6245, 0.6245], ["Au", "4c", 0.25, 0.25, 0.25]], "relaxed_in": "r²SCAN", "starting_structure": "a calculated one, made by putting other elements into a structure from the Materials Project or the Crystallography Open Database and relaxing it with the learned potential PET-OMat"}, "ground_state": {"method": "r²SCAN", "program": "our DFT code", "energy_above_hull_meV_per_atom": 0, "magnetic_order": "none", "kind_of_order_is_decided_in_this_method": false}, "notes_on_the_results": {"notes": ["The remaining notes are on the crystal's structure and ground state.", "The magnetic order is undecided, since the lowest states are too close to rank with confidence."]}, "run_times": {"this_property": ["Our DFT code, r²SCAN single point with Bader charges (6 atoms, 11×11×11 k-mesh): 17 s on 4 vCPUs (AMD EPYC)."]}}